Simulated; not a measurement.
{"material": "amorphous Al₇₂Zr₂₈ oxynitride with 11% N", "family": "amorphous high-κ oxides", "design": {"base": "Al", "second": "Zr", "second_percent": 28, "third": null, "third_percent": 0, "fourth": null, "fourth_percent": 0, "nitrogen": 11}, "nominal_atomic_percent": {"Al": 28.19, "N": 6.69, "O": 54.16, "Zr": 10.96}, "method": "One cell of this glass, which learned potentials quenched from the melt and DFT then relaxed. One cell's values scatter about the glass's. Springs kept the hot anions from pairing. So fast a quench leaves more disorder than a real glass has, and the composition may really crystallise or unmix. VASP then calculated the cells in r²SCAN+rVV10 at one k-point, without spin. A cell counts as relaxed if no force is over 0.15 eV/Å. A learned potential proposes how the ions follow a strain or a field, and directions in which it slides are pinned. That can leave one cell's modulus a fifth too high. The moduli are Voigt's averages, an upper bound. Neighbours are counted within 1.32 times the cation's usual distance to its three nearest anions, and their means are over the cations. The mean bond length averages each kind of bond's median. The formation energy is from the elements' crystals and molecules, whose runs had their own cutoff and k-meshes, with no correction. The electrons' responses are plain r²SCAN's. The spectrum is of independent electrons on a finer mesh, with the empty bands raised by HSE06's shift. Tauc's line is fitted where α is 30,000 to 200,000 per cm, and no gap is given where it ends well below the cells' lowest transitions. The index is at 633 nm, from ε∞ in a finite field, with that spectrum's dispersion.", "check_against_measurements": {"summary": "Against measurements on dense films and bulk glasses of oxides and oxynitrides, this method's mean error, and its root-mean-square error in a change, were: density 1% low and 5% (45 cases); Young's modulus 18% low and 21% (29 cases); index 1% high and 3% (34 cases); dielectric constant κ 3% low and 37% (76 cases); Tauc gap 13% low and 23% (31 cases, and 1 with no value). Over amorphous materials of all sorts, they were 1% high and 2% for 50 bond lengths, and 1% high and 13% for 53 coordination numbers. No formation energy or thermal conductivity was compared.", "properties": {"density": {"bar": "met", "least_change_taken_as_resolved": "12%"}, "Young's modulus": {"bar": "missed, with an error in a change of 21% (23% among films), against a bar of 11% and 64% for predicting no change", "least_change_taken_as_resolved": "26%"}, "refractive index": {"bar": "missed, with an error in a change of 4.1% among films, against a bar of 3.5% and 19% for predicting no change", "least_change_taken_as_resolved": "7%"}, "dielectric constant κ": {"bar": "missed, with an error in a change of 37% (45% among films), against a bar of 15% and 90% for predicting no change", "least_change_taken_as_resolved": "57%"}, "Tauc gap": {"bar": "missed, with an error in a change of 23%, against a bar of 9% and 39% for predicting no change", "least_change_taken_as_resolved": "26%"}, "mean bond length": {"bar": "missed, with an error in a change of 2.7% among films, against a bar of 2% and 22% for predicting no change", "least_change_taken_as_resolved": "4%"}, "mean coordination number": {"bar": "missed, with an error in a change of 13% (15% among films), against a bar of 10% and 69% for predicting no change", "least_change_taken_as_resolved": "17%"}}}, "atoms_in_the_cell": {"Al": 28, "N": 6, "O": 55, "Zr": 11}, "density_g_per_cm3": 3.906, "youngs_modulus_gpa": 160.755, "mean_coordination": 4.872, "mean_bond_length_angstrom": 1.915, "formation_energy_ev_per_atom": -3.123, "bulk_modulus_gpa": 127.42, "shear_modulus_gpa": 62.321, "failures": [], "structure_from_the_learned_potential": {"cubic_cell_side_angstrom": 10.504, "positions_angstrom": {"Al": [[4.007, 6.04, 3.565], [4.987, 3.263, 0.561], [10.199, 3.251, 6.859], [2.234, 3.661, 10.172], [2.472, 9.549, 4.552], [2.355, 3.97, 7.101], [3.345, 8.577, 9.487], [5.086, 9.902, 7.881], [6.586, 1.846, 8.752], [5.794, 3.985, 3.538], [3.422, 7.463, 6.53], [5.531, 0.223, 0.349], [5.675, 5.656, 5.93], [8.135, 10.316, 9.739], [5.081, 6.542, 0.568], [4.883, 2.368, 6.143], [9.46, 2.749, 9.937], [10.133, 5.716, 2.886], [7.544, 9.579, 7.1], [8.494, 7.26, 0.02], [0.245, 2.815, 1.904], [9.799, 5.805, 8.658], [1.306, 6.738, 0.348], [3.859, 5.449, 8.859], [7.926, 3.738, 2.08], [8.555, 0.772, 1.856], [8.673, 7.134, 5.791], [4.202, 9.014, 2.566]], "N": [[4.286, 0.108, 1.625], [2.599, 5.928, 7.275], [3.12, 2.808, 5.863], [9.019, 2.499, 1.372], [6.895, 0.056, 8.486], [1.734, 8.494, 10.419]], "O": [[5.599, 3.981, 5.322], [4.227, 9.498, 4.327], [6.175, 3.443, 1.833], [5.803, 1.4, 4.946], [5.467, 1.853, 10.104], [3.547, 8.82, 7.684], [5.93, 5.787, 3.389], [3.203, 3.717, 8.679], [2.094, 0.645, 9.663], [8.989, 8.672, 6.745], [2.265, 5.402, 10.317], [8.068, 6.106, 9.075], [4.206, 7.073, 9.637], [7.979, 0.239, 5.872], [4.352, 0.924, 7.326], [9.829, 6.505, 4.457], [2.245, 9.41, 2.764], [4.491, 6.757, 5.262], [4.093, 7.163, 2.072], [9.986, 6.382, 7.028], [7.304, 0.118, 0.739], [7.658, 8.137, 4.552], [5.34, 5.322, 7.689], [5.965, 9.118, 6.499], [8.553, 5.401, 2.107], [0.802, 6.788, 2.064], [10.248, 10.469, 1.317], [2.305, 5.66, 4.163], [1.585, 1.956, 2.751], [7.332, 6.087, 6.283], [10.424, 9.345, 4.174], [2.094, 8.079, 5.484], [7.604, 3.495, 3.792], [7.868, 0.6, 3.435], [6.037, 8.838, 2.714], [1.755, 0.325, 5.478], [0.88, 4.214, 5.855], [0.701, 2.977, 0.184], [3.994, 4.171, 3.236], [4.966, 4.882, 10.399], [6.303, 2.665, 7.253], [3.294, 2.768, 0.79], [8.503, 3.742, 6.546], [4.74, 9.667, 9.666], [7.704, 3.089, 9.378], [8.936, 7.972, 1.734], [0.669, 10.139, 7.625], [1.159, 2.569, 7.686], [0.394, 4.156, 3.001], [6.749, 7.096, 0.693], [9.007, 8.824, 9.693], [10.198, 6.498, 10.187], [9.917, 4.05, 8.605], [9.443, 0.998, 9.449], [9.852, 1.847, 5.724]], "Zr": [[0.25, 8.781, 2.352], [10.11, 10.323, 5.847], [6.368, 9.916, 4.456], [7.727, 2.258, 5.331], [2.32, 1.013, 7.314], [1.08, 6.279, 5.75], [7.275, 4.621, 7.956], [2.536, 0.843, 1.239], [7.294, 7.234, 2.779], [0.434, 9.925, 9.6], [2.238, 3.546, 4.11]]}}, "structure_relaxed_by_dft": {"cubic_cell_side_angstrom": 10.499, "positions_angstrom": {"Al": [[3.999, 6.03, 3.56], [4.985, 3.261, 0.56], [10.193, 3.254, 6.862], [2.23, 3.646, 10.153], [2.469, 9.546, 4.548], [2.351, 3.976, 7.103], [3.343, 8.58, 9.482], [5.087, 9.9, 7.878], [6.585, 1.849, 8.749], [5.788, 3.974, 3.54], [3.422, 7.462, 6.53], [5.534, 0.219, 0.352], [5.674, 5.662, 5.912], [8.133, 10.31, 9.732], [5.073, 6.537, 0.565], [4.883, 2.373, 6.138], [9.454, 2.743, 9.933], [10.131, 5.714, 2.887], [7.54, 9.568, 7.093], [8.485, 7.254, 0.025], [0.245, 2.81, 1.902], [9.79, 5.797, 8.661], [1.311, 6.728, 0.35], [3.847, 5.45, 8.849], [7.921, 3.738, 2.075], [8.56, 0.767, 1.856], [8.67, 7.131, 5.786], [4.2, 9.017, 2.567]], "N": [[4.296, 0.125, 1.64], [2.596, 5.926, 7.272], [3.118, 2.807, 5.871], [9.015, 2.495, 1.364], [6.89, 0.057, 8.479], [1.733, 8.482, 10.404]], "O": [[5.599, 3.981, 5.325], [4.222, 9.497, 4.331], [6.17, 3.442, 1.832], [5.806, 1.408, 4.936], [5.471, 1.85, 10.103], [3.543, 8.822, 7.679], [5.923, 5.78, 3.398], [3.211, 3.709, 8.668], [2.097, 0.641, 9.663], [8.989, 8.665, 6.734], [2.26, 5.389, 10.3], [8.057, 6.099, 9.085], [4.197, 7.07, 9.632], [7.98, 0.24, 5.879], [4.355, 0.926, 7.318], [9.825, 6.503, 4.455], [2.248, 9.405, 2.758], [4.475, 6.751, 5.257], [4.089, 7.16, 2.068], [9.975, 6.374, 7.03], [7.306, 0.112, 0.743], [7.656, 8.13, 4.547], [5.328, 5.34, 7.678], [5.959, 9.115, 6.495], [8.55, 5.403, 2.106], [0.808, 6.779, 2.064], [10.244, 10.461, 1.309], [2.299, 5.653, 4.159], [1.58, 1.949, 2.751], [7.329, 6.086, 6.277], [10.422, 9.326, 4.172], [2.087, 8.08, 5.488], [7.603, 3.5, 3.786], [7.887, 0.6, 3.442], [6.032, 8.836, 2.713], [1.752, 0.329, 5.471], [0.883, 4.214, 5.856], [0.701, 2.965, 0.181], [3.988, 4.158, 3.235], [4.967, 4.879, 10.387], [6.294, 2.671, 7.256], [3.294, 2.765, 0.781], [8.499, 3.749, 6.544], [4.744, 9.661, 9.662], [7.707, 3.091, 9.371], [8.93, 7.968, 1.736], [0.666, 10.146, 7.619], [1.158, 2.579, 7.689], [0.382, 4.147, 3.006], [6.74, 7.096, 0.695], [9.005, 8.815, 9.691], [10.191, 6.49, 10.192], [9.914, 4.046, 8.607], [9.436, 0.997, 9.435], [9.847, 1.854, 5.728]], "Zr": [[0.249, 8.771, 2.35], [10.106, 10.317, 5.839], [6.369, 9.918, 4.452], [7.733, 2.263, 5.328], [2.326, 1.03, 7.305], [1.08, 6.278, 5.75], [7.256, 4.624, 7.948], [2.54, 0.845, 1.238], [7.287, 7.228, 2.781], [0.436, 9.919, 9.59], [2.231, 3.536, 4.112]]}}, "run_times": ["melt and quench on the learned potential PET-MAD-S 1.6 (with VASP's single points, to correct its pressure), 6 runs (97 to 102 atoms): 4,695 to 5,170 s each on 4 vCPUs (Intel Xeon).", "r²SCAN+rVV10 relaxation in VASP, 6 runs (97 to 102 atoms): 161 to 334 s each on 16 vCPUs (AMD EPYC, Intel Xeon).", "r²SCAN response to a field in VASP, 4 runs (97 to 102 atoms): 630 to 1,302 s each on 16 vCPUs (AMD EPYC).", "r²SCAN+rVV10 force constants in VASP, 4 runs (97 to 102 atoms): 413 to 634 s each on 16 vCPUs (AMD EPYC, Intel Xeon).", "r²SCAN+rVV10 elastic constants in VASP, 6 runs (97 to 102 atoms): 449 to 1,032 s each on 16 vCPUs (AMD EPYC).", "HSE06 levels in VASP, 4 runs (97 to 102 atoms): 142 to 174 s each on 16 vCPUs (AMD EPYC).", "r²SCAN optical spectrum in VASP, 4 runs (97 to 102 atoms): 457 to 617 s each on 16 vCPUs (AMD EPYC)."]}